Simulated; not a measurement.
{"formula": "Cs2K3NpO6", "space_group": "C2/m", "property": "spin–orbit splittings at the band edges", "method": {"name": "r²SCAN with spin–orbit coupling", "program": "dft", "known_error": "In our tests on 11 semiconductors with no atom heavier than tellurium, r²SCAN's split-off energies were typically 5% under the measured ones (in Carrier and Wei, arXiv:cond-mat/0403409), while its gaps are usually too narrow, and its spin splittings have had only one test against measurement (Sakano et al., arXiv:1205.3005)."}, "notes": ["The bands, and so the gap, were made self-consistent with spin–orbit coupling, with no atom moved.", "The crystal has an inversion, which with time reversal keeps every level twofold, so no band's spins are split.", "Coordinates of k are in the reciprocal axes of the conventional cell.", "The remaining notes are on the crystal's structure and ground state.", "Where empty 5f levels set the gap, that in r²SCAN can be far narrower than a hybrid functional's, and we haven't tested it against measurement.", "With spin–orbit coupling a gap in r²SCAN is usually too narrow, so it needn't be nearer the real one than the gap without."], "values": {"r²SCAN_gap_without_the_coupling_eV": 1.58, "r²SCAN_gap_with_the_coupling_eV": 1.26, "valence_top_at": "Γ", "conduction_bottom_at": "zone-boundary point k = (0, 0, 0.5)", "valence_spin_splitting_meV": 0, "valence_spin_splitting_coefficient_α_eV_Å": 0, "conduction_spin_splitting_meV": 0, "conduction_spin_splitting_coefficient_α_eV_Å": 0}, "structure": {"cell": {"a": 7.01, "b": 12.246, "c": 6.375, "beta": 112.76}, "sites": [["Cs", "4g", 0, 0.1693, 0], ["K", "2c", 0, 0, 0.5], ["K", "4h", 0, 0.3495, 0.5], ["Np", "2b", 0, 0.5, 0], ["O", "4i", 0.326, 0, 0.189], ["O", "8j", 0.1847, 0.3832, 0.209]], "relaxed_in": "r²SCAN", "starting_structure": "a calculated one from the Alexandria database"}, "ground_state": {"method": "r²SCAN", "program": "dft", "energy_above_hull_meV_per_atom": 30, "magnetic_order": "none"}, "notes_on_the_results": {"notes": ["Without the coupling, neither edge is a threefold level that lies clear of the other bands, so no split-off energy is given."]}, "run_times": {"this_property": ["r²SCAN+SOC single point with band energies (12 atoms, 36 k-points, with a search for the band edges over many further k-points): 3.9 min on 16 vCPUs (Intel Xeon)."]}}